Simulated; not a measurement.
{"film": "amorphous In–Ga–Zn oxide (In:Ga:Zn = 3:2:1)", "defect": "one H in an oxygen vacancy", "method": "Plane-wave PAW DFT in VASP 6.6.1, with the potentials In_d, Ga_d_GW, Zn, O and H, at 450 eV, in a periodic amorphous cell of about 72 metal atoms, made self-consistent at the one k-point (¼, ¼, ¼). Each run begins with a rough one in PBEsol, which in a charged cell gives a BRMIX warning, as it starts from neutral atoms. Every run is a single point at a structure that r²SCAN relaxed in our DFT code, in a cell that a learned potential had quenched. A defect's structure is a minimum from a search about one site. It needn't be the lowest there, nor its charge the stable one. The cell has one defect for about 100 O, and a uniform background cancels any charge. Its O are matched to the perfect film's by the least movement, which also names any vacant site, and a distance from the defect is from the nearest of that site and its H. r²SCAN and LAK are meta-GGAs, and HSE06 is a screened hybrid. A quadrupole coupling, as NMR sees it, is C_Q = eQV_zz/h, where V_zz is the largest principal value in size of the electric field gradient at the nucleus, with the atoms at rest and no spin. η is that tensor's asymmetry, from 0 to 1, and near 1 the sign of C_Q means little. Q is 2.85783 for ²H, −25.58 for ¹⁷O, 772 for ¹¹⁵In, 107 for ⁷¹Ga and 122 for ⁶⁷Zn, in mb (Pyykkö, Mol. Phys. 116, 1328, 2018), the last good to 8%. The cores are frozen, so their polarisation is left out. The atoms described are any H, any hydroxyl's O, the nearest metal to any H on metal and, where electrons are trapped, the nearby metal or pair of metals whose spheres gain most s electrons in r²SCAN. Beside an H, those must also match the metals that hold the electrons in our DFT code. If that leaves no O or no metal, the most changed one is added, which is that within 4 Å whose 1s level the defect moves most, up or down. In, Ga and Zn count as bonded to O within 2.65, 2.35 and 2.5 Å, and to H within 2.45, 2.2 and 2.25, and H to O within 1.3.", "film's_making": "The film is modelled by 8 cubic, periodic and stoichiometric cells of 174 atoms, with no surface and no hydrogen of their own. A learned potential cooled each from a melt, at 10 K/ps from 1,900 to 700 K, at no pressure. r²SCAN relaxed the cells to zero pressure, though a cube keeps a shear stress of about 1 GPa, and aged them: it put a vacancy (neutral, and +2) or a proton at each O, or a hydride beside each metal atom, relaxed, undid that and relaxed again, and kept any form that was over 0.04 eV lower with no O–O or metal–metal bond. A wider search can still find lower ones. A sputtered or ALD film isn't made so, and its structure may differ.", "known_errors": "Against PySCF's r²SCAN with all electrons in 11 small molecules, the gradients at In, Ga and Zn were on average 10 to 12% too small with the usual potentials, and 2 to 4% with semicore ones, which free the next s and p shells. With either they were about 4% too small at O, and 3% too large at H. In four cells of amorphous InGaZnO₄, semicore potentials raised In's by 10%, Ga's by 9% and Zn's by 4%. No value here is corrected for that. In five defects' cells with the usual potentials, a cutoff of 600 eV or four k-points moved an element's in r²SCAN by under 1% on average. No larger cell was tried, and no second code has repeated a film.", "lab_check": "Against seven measured couplings of Zn, Ga and O in crystalline oxides and hydroxides, r²SCAN's median miss was 20%, which misses our bar of 15%, LAK's 20% and HSE06's 18%. r²SCAN's were 20 to 26% too small at three Ga, 43% at the one Zn, and up to 17% too large at three O. With semicore potentials, which we tried afterwards, its median miss was 18%. We found none at In or H, or in a film.", "series": "Quadrupole couplings: single H atoms in oxygen vacancies in amorphous In–Ga–Zn oxide (In:Ga:Zn = 3:2:1)", "cell": {"name": "cell 3, site 129, from a later search", "atoms_with_no_defect": "In36 Ga24 Zn12 O102", "side_Å": 12.99, "film's_density_g/cm³": 6.15}, "charge": "−1", "hydrogen_is": "H on metal", "metals_about_the_vacant_site_in_the_perfect_film": "InGaZn2", "atoms_within_4_Å_of_the_defect_or_described_below,_by_their_numbers_in_this_cell,_xyz_in_Å": "the vacant site: 1.22 0.40 -0.56; H 173: 0.00 0.00 0.00; Ga 47: -0.04 -0.74 1.44; Zn 60: -1.14 0.46 -1.12; Ga 56: 2.55 -0.79 -0.93; Zn 68: 1.92 1.15 -2.07; In 12: 2.23 1.61 1.22; O 90: 1.63 -1.78 0.44; O 128: 2.27 2.60 -0.64; O 152: -0.05 0.57 -2.74; O 91: -1.15 2.30 -0.46; O 110: -1.43 0.24 2.21; O 101: 1.45 0.01 2.33; O 166: 3.83 0.05 0.57; O 109: -1.07 -2.39 1.28; O 125: -2.69 -0.61 -0.96; Zn 70: -1.53 2.09 1.56; O 117: 0.50 2.80 1.72; Zn 61: -2.79 -2.08 0.23; In 20: 0.51 3.84 -0.16; O 165: 3.79 -1.88 -1.78; In 6: 0.62 -3.60 0.57; O 130: 1.47 -2.02 -3.37; O 98: 2.19 2.08 -3.77; In 34: 3.11 -1.32 2.21; O 106: 4.73 1.57 -1.85", "about_this_form": ["In r²SCAN this form's highest filled level lies over the conduction edge or within 0.3 eV of it, so in a larger cell the band may take its electrons.", "Its H is bonded as at charge +1, and metals nearby trap the two further electrons. Except in Ga-rich films with no In, such forms nearly always lie over their site's form at +1 in HSE06, even with the Fermi level at the conduction edge."], "nuclei": [{"nucleus": "²H of atom 173", "is": "an H on metal", "neighbours_(and_how_many_O_each_metal_has)": "Ga at 1.62 Å (4 O), Zn at 1.66 Å (3 O); nearest O at 2.45 and 2.62 Å", "C_Q_MHz": {"r²SCAN": 0.091, "LAK": 0.093, "HSE06": 0.093}, "η": {"r²SCAN": 0.24, "LAK": 0.25, "HSE06": 0.24}}, {"nucleus": "¹⁷O of atom 109", "is": "the most changed O within 4 Å", "neighbours_(and_how_many_O_each_metal_has)": "Ga at 1.95 Å (4 O), Zn at 2.04 Å (4 O), In at 2.20 Å (5 O), In at 2.29 Å (7 O)", "from_the_defect_Å": 2.91, "in_the_perfect_film": "Zn at 1.99 Å (4 O), In at 2.11 Å (6 O), In at 2.17 Å (5 O), Ga at 2.30 Å (5 O)", "moved_from_there_Å": 0.37, "in_the_perfect_film_in_r²SCAN": {"C_Q_MHz": 2.55, "η": 0.59}, "C_Q_MHz": {"r²SCAN": 3.02, "LAK": 2.9, "HSE06": 3.11}, "η": {"r²SCAN": 0.9, "LAK": 0.92, "HSE06": 0.92}}, {"nucleus": "⁷¹Ga of atom 47", "is": "the nearest metal to an H on metal", "neighbours": "O at 1.87, 1.89, 1.95 and 2.20 Å; H at 1.62 Å; nearest metal Zn at 3.03 Å", "from_the_defect_Å": 1.62, "in_the_perfect_film": "O at 1.86, 1.89, 1.90, 1.94 and 2.30 Å; nearest metal Ga at 3.10 Å", "moved_from_there_Å": 0.84, "in_the_perfect_film_in_r²SCAN": {"C_Q_MHz": 12.1, "η": 0.88}, "C_Q_MHz": {"r²SCAN": 10.2, "LAK": 10.1, "HSE06": 10.6}, "η": {"r²SCAN": 0.64, "LAK": 0.64, "HSE06": 0.65}}, {"nucleus": "⁷¹Ga of atom 56", "is": "a metal with a share of the trapped electrons", "neighbours": "O at 1.86, 1.93 and 2.14 Å; nearest metal Zn at 2.33 Å", "from_the_defect_Å": 1.82, "in_the_perfect_film": "O at 1.81, 1.83, 1.87 and 1.99 Å; nearest metal In at 3.04 Å", "moved_from_there_Å": 0.53, "s_electrons_gained_in_r²SCAN": 0.16, "in_the_perfect_film_in_r²SCAN": {"C_Q_MHz": -28.8, "η": 0.58}, "C_Q_MHz": {"r²SCAN": 34.9, "LAK": 36.1, "HSE06": 36.2}, "η": {"r²SCAN": 0.87, "LAK": 0.9, "HSE06": 0.89}}, {"nucleus": "⁶⁷Zn of atom 68", "is": "a metal with a share of the trapped electrons", "neighbours": "O at 1.96, 2.06 and 2.16 Å; nearest metal Ga at 2.33 Å", "from_the_defect_Å": 1.83, "in_the_perfect_film": "O at 1.89, 1.94, 2.03 and 2.21 Å; nearest metal In at 2.97 Å", "moved_from_there_Å": 0.49, "s_electrons_gained_in_r²SCAN": 0.08, "in_the_perfect_film_in_r²SCAN": {"C_Q_MHz": 44.4, "η": 0.6}, "C_Q_MHz": {"r²SCAN": -26.1, "LAK": -27.2, "HSE06": -27.9}, "η": {"r²SCAN": 0.97, "LAK": 0.94, "HSE06": 0.91}}], "other_atoms_within_4_Å": {"columns": "the atom (and its neighbours), its distance from the defect in Å, C_Q in MHz in the perfect film in r²SCAN, the same here in r²SCAN, LAK and HSE06, and η here in r²SCAN", "rows": ["Zn 60 (3 O and 1 H, was 4 O) 1.66 24.6 16.5 16.7 16.8 0.90", "In 12 (5 O, was 6 O) 2.38 -134 -143 -142 -153 0.56", "O 90 (In2Ga2, was InGa2) 2.43 -4.78 -4.13 -3.97 -4.20 0.53", "O 128 (In3Zn) 2.45 -2.91 -2.68 -2.57 -2.90 0.50", "O 152 (In2Zn2) 2.53 2.96 2.24 2.10 2.48 0.79", "O 91 (InGaZn2) 2.62 -1.49 1.75 1.66 1.76 0.60", "O 110 (Ga2Zn) 2.64 5.66 5.02 4.65 5.23 0.30", "O 101 (In2Ga) 2.74 3.64 4.42 4.12 4.57 0.67", "O 166 (In2Ga2) 2.87 -4.01 -3.82 -3.64 -4.03 0.09", "O 125 (InZn2) 2.92 6.31 5.57 5.23 5.73 0.05", "Zn 70 (5 O) 3.02 7.8 -8.5 -8.6 -8.9 0.75", "O 117 (In3Zn) 3.33 -2.42 -2.35 -2.19 -2.51 0.80", "Zn 61 (4 O) 3.49 27.1 -25.5 -25.8 -26.5 0.96", "In 20 (6 O) 3.54 116 111 110 118 0.34", "O 165 (In2Ga) 3.65 5.04 3.47 3.23 3.62 0.69", "In 6 (5 O) 3.70 148 126 125 131 0.80", "O 130 (In3) 3.71 5.72 5.41 5.17 5.63 0.46", "O 98 (InGaZn2, was GaZn2) 3.76 4.36 4.03 3.82 4.15 0.68", "In 34 (6 O) 3.77 221 256 252 269 0.81", "O 106 (In2Ga) 3.92 3.36 3.59 3.44 3.72 0.40"]}, "run_times": ["r²SCAN ground state, with core levels and field gradients, in VASP, 2 runs (174 atoms): 583 to 928 s each on 16 vCPUs (AMD EPYC).", "LAK ground state, with core levels and field gradients, in VASP (174 atoms): 1,116 s on 16 vCPUs (AMD EPYC).", "HSE06 ground state, with core levels and field gradients, in VASP (174 atoms): 3,231 s on 16 vCPUs (AMD EPYC)."]}